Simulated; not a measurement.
{"formula": "Bi2ScRhO6", "space_group": "P2_1/c", "property": "orbital make-up of the electronic states", "method": {"name": "r²SCAN, with Löwdin's projections of the states", "program": "our DFT code", "known_error": "In our tests on 61 crystals, our DFT code and VASP agreed within 0.05 eV on a centre and 1 point on a share nine times in ten, but another choice of orbitals often changes a share by 10 to 60% of itself, and typically moves a centre by 0.1 eV, or by 0.3 for an early metal's d and 0.7 for a metal's p."}, "notes": ["Our DFT code projects the states on free atoms' orbitals, made orthogonal by Löwdin's method, and our own script averages over energy, so counts and shares are approximate.", "A shell's centre is the mean energy of the middle 80% of its filled states, over all its element's atoms, and its marks are the means around their 10% and 90% points. Its count includes its share of the bonds, so a formally empty shell has one too.", "What a shell has below the lowest energy that is counted, as in the 2s bands of N, O and F, is left out, so its count can be short.", "Energies are from the valence-band top, and states are counted down to −12 eV, or −17 for Bi 6s. A shell may have gaps between its marks, so its centre is a mean and needn't be a level. Weight in a distant band can pull a mark far out, and the centre too.", "The shares of the highest filled and the lowest empty state are means over any states that are degenerate with them. Those within 0.3 eV can differ, since a flatter band nearby can outweigh that state.", "The rest of the states lies in shells that aren't named, such as most elements' outer s, or in no orbital, as between the atoms. Most metals' empty p shells aren't projected on, so their neighbours' counts and shares take in part of that weight.", "The d shell of Sc is wide enough to take in part of the neighbours' states, so its weight in the filled states can be too high.", "These states are calculated without spin–orbit coupling, which would split Bi 6p.", "The remaining notes are on the crystal's structure and ground state.", "In our tests on compounds of Rh, Ir, Pd, Pt or Au with oxygen or a halogen, the gap in r²SCAN was typically 30 to 50% narrower than HSE06's, which may itself be too wide.", "With spin–orbit coupling a gap in r²SCAN is usually too narrow, so it needn't be nearer the real one than the gap without."], "values": {"filled_shells": {"Bi 6s": {"electrons_per_atom": 1.8, "centre_eV": -9.22, "lower_mark_eV": -11.0, "upper_mark_eV": -1.8}, "Bi 6p": {"electrons_per_atom": 1.3, "centre_eV": -4.87, "lower_mark_eV": -6.3, "upper_mark_eV": -1.9}, "Sc 3d": {"electrons_per_atom": 1.2, "centre_eV": -4.29, "lower_mark_eV": -7.1, "upper_mark_eV": -1.4}, "Rh 4d": {"electrons_per_atom": 7.3, "centre_eV": -2.4, "lower_mark_eV": -5.9, "upper_mark_eV": -0.3}, "O 2p": {"electrons_per_atom": 5.0, "centre_eV": -3.86, "lower_mark_eV": -6.0, "upper_mark_eV": -1.6}}, "shares_within_0.3_eV_of_the_valence_band_top_percent": {"Rh 4d": 50, "O 2p": 42, "Bi 6s": 4, "Sc 3d": 2, "Bi 6p": 2, "the rest": 1}, "shares_within_0.3_eV_of_the_conduction_band_bottom_percent": {"Rh 4d": 46, "O 2p": 19, "Sc 3d": 12, "Bi 6p": 11, "the rest": 11}, "shares_of_the_highest_filled_state_percent": {"O 2p": 50, "Rh 4d": 43, "Bi 6s": 5, "Bi 6p": 1, "the rest": 2}, "shares_of_the_lowest_empty_state_percent": {"Rh 4d": 38, "Bi 6p": 22, "O 2p": 14, "Sc 3d": 8, "Bi 6s": 1, "the rest": 16}}, "structure": {"cell": {"a": 5.473, "b": 5.806, "c": 9.546, "beta": 124.01}, "sites": [["Bi", "4e", 0.2578, 0.0514, 0.7464], ["Sc", "2a", 0, 0, 0], ["Rh", "2d", 0.5, 0, 0.5], ["O", "4e", 0.1436, 0.0325, 0.2549], ["O", "4e", 0.2288, 0.6881, 0.0447], ["O", "4e", 0.3661, 0.1963, 0.0508]], "relaxed_in": "r²SCAN", "starting_structure": "a calculated one from the Alexandria database"}, "ground_state": {"method": "r²SCAN", "program": "our DFT code", "energy_above_hull_meV_per_atom": 35, "magnetic_order": "none"}, "run_times": {"this_property": ["Our DFT code, r²SCAN single point with density of states (20 atoms, 100 k-points, 700-point k-mesh for the density of states): 41 s on 16 vCPUs (AMD EPYC)."]}}